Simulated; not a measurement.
{"formula": "AgSeS2O8", "space_group": "C2/m", "property": "refractive index and optical absorption", "method": {"name": "r²SCAN+rVV10 by independent particles, moved to HSE06's gap, without excitons, local fields, phonons or spin–orbit coupling", "program": "dft", "known_error": "We have no test on magnets, and in our tests on 54 other crystals with direct gaps over 1.2 eV, it missed the refractive index measured below the gap by 3% on average."}, "notes": ["The onsets share the error of HSE06's gap. We have no test on such magnets, and in our tests on 44 magnetic insulators of 3d metals HSE06 missed the measured gap by 0.7 eV on average.", "The remaining notes are on the crystal's structure and ground state.", "Where the moments lie on non-metals, the gap in r²SCAN+rVV10 can be far narrower than a hybrid functional's.", "r²SCAN+rVV10 can choose the wrong magnetic order, or give one to a crystal that really has none."], "caution": "Some of these results are doubtful; see the notes after them.", "structure": {"cell": {"a": 8.766, "b": 5.104, "c": 7.324, "beta": 100.25}, "sites": [["Ag", "2a", 0, 0, 0], ["Se", "2c", 0, 0, 0.5], ["S", "4i", 0.3748, 0, 0.263], ["O", "4i", 0.2907, 0, 0.0751], ["O", "4i", 0.2886, 0, 0.4125], ["O", "8j", 0.0148, 0.2608, 0.7162]], "relaxed_in": "r²SCAN+rVV10", "starting_structure": "a calculated one from the Alexandria database"}, "values": {"refractive_index_at_long_wavelengths": 2.02, "electronic_permittivity": 4.06, "refractive_index_at_589_nm": 2.22, "refractive_index_at_589_nm_by_polarisation": {"at 45° from a": 1.94, "at 5° from b": 2.22, "at 34° from c": 2.48}, "birefringence_at_long_wavelengths": 0.251, "birefringence_at_589_nm": 0.545, "abbe_number": null, "onset_of_direct_absorption_at_1_per_μm_eV": 1.88, "onset_above_band_gap_eV": 0.2, "onset_of_direct_absorption_at_10_per_μm_eV": 2.08, "direct_absorption_at_589_nm_per_μm": 12, "efficiency_of_an_ideal_solar_cell_0.5_μm_thick_by_direct_absorption_percent": 21.9}, "ground_state": {"method": "r²SCAN+rVV10", "program": "dft", "energy_above_hull_meV_per_atom": 111, "magnetic_order": "antiferromagnetic"}, "notes_on_the_results": {"notes": ["Every transition is moved up by 1.14 eV, which makes the least direct gap 1.87 eV, as in HSE06. The band gap in HSE06 is 1.68 eV, and without phonons nothing is absorbed between the two.", "The transition across r²SCAN+rVV10's least direct gap is weak: its Kane energy 2|p|²/m is 0.03 eV, as a mean over polarisations. No transition at that point up to 3.0 eV higher has a mean Kane energy of 1 eV.", "The polarisations' onsets lie close together: their spread, from where one reaches 1 per μm to where all do, is 0.07 eV.", "Up to 9 eV, the mean ε₂, smoothed by 0.1 eV, has 7 peaks, of which the lowest in energy and the most prominent are 2.0 at 2.1 eV, 2.2 at 4.3 eV, 2.7 at 5.4 eV and 2.7 at 7.3 eV.", "Light of 589 nm lies above the direct gap, so the index there is the real part of a complex one, which we haven't tested and which can change fast with the wavelength. The mean index doesn't rise from 656 nm to 486, where it is 2.47 and 1.94, so it has no Abbe number.", "Sunlight (AM1.5G) offers 23.0 mA/cm² above the band gap of 1.68 eV, of which a film 500 nm thick on a mirror, with no reflection at its front, absorbs 17.3 by direct transitions. With only the radiative loss of a perfect absorber with that gap, a film's efficiency would be 21.9%. That is as uncertain as the absorption near the edge.", "The shift exceeds the gap that it corrects, so the strength of the absorption near the edge is uncertain. Where that absorption is strong, the index is uncertain too, even at long wavelengths. In a magnet one shift for all transitions is crude, and those within an ion's own shell, which colour many such crystals, are missing.", "The remaining notes are on the crystal's structure and ground state.", "The crystal's relaxation moved far from the starting structure.", "The crystal's strongest bonds, judged by their lengths, formed layers before its relaxation, and now form a three-dimensional network."]}, "run_times": {"this_property": ["HSE06 single point with band energies (24 atoms, 24 k-points, bands at 6 k-points, spin-polarised): 44 s on 16 vCPUs (AMD EPYC).", "r²SCAN+rVV10 single point with independent-particle optics (24 atoms, 120 k-points, 166 bands, k·p interpolation between the k-points, spin-polarised): 2.3 min on 16 vCPUs (AMD EPYC).", "r²SCAN+rVV10 single point with independent-particle optics (24 atoms, 120 k-points, 1 k-point for the optics, 31 empty bands, spin-polarised): 65 s on 16 vCPUs (AMD EPYC).", "Together these used 66 vCPU-minutes."]}}